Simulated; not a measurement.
{"series": "H replaced by I (3/4 for each (1×1) cell), on H-ended (100) faces of the class: group IV", "what_changes": "the material, and with it the slab's cell and thickness", "about": "These values are gathered from the members' own records, and the series may have further members that aren't given here. A pair of members is compared in the methods that have both. The methods disagree on it if two put it in opposite orders, each by more than any stated margin, and it's otherwise too close to tell if one is within that margin. Signs are counted likewise. A percentage is null where the mean size is within the margin. Agreement between methods doesn't show that they're right.", "quantities": [{"quantity": "the mean energy of H(surface) + HI(g) → I(surface) + H₂(g), in eV", "methods_and_checks": ["r²SCAN+rVV10, on the lowest structures that a search on learned potentials and DFT's relaxations found. A mean or a change counts from the starting surface. RPBE, rev-vdW-DF2 and HSE06 are single points on the r²SCAN+rVV10 structures and lattice, and of those only rev-vdW-DF2 has dispersion. The cell keeps the untreated lattice, so a modified layer can be strained. Energies have no zero-point, thermal or spin–orbit terms, and none is a barrier. Against measurements, r²SCAN+rVV10 overbound atoms on metals by a mean 12% of their bonds (28% for halogens), where RPBE erred by 5%, and its shifts of levels were off by 38%. Both missed our marks. No binding energy was checked on a semiconductor."], "members": [{"member": "Ge(100)-(2×1), with one H on each dimer atom, at 4.7 per nm²", "note": "The added atoms lie on the surface, and break none of its back bonds.", "r²SCAN+rVV10": -0.96, "RPBE": -0.66, "rev-vdW-DF2": -0.97, "HSE06": -0.7}, {"member": "Si(100)-(2×1), with one H on each dimer atom, at 5.1 per nm²", "note": "The added atoms lie on the surface, and break none of its back bonds.", "r²SCAN+rVV10": -0.89, "RPBE": -0.54, "rev-vdW-DF2": -0.89, "HSE06": -0.62}, {"member": "Si₀.₅Ge₀.₅(100)-(2×1), with one H on each dimer atom, at 4.9 per nm²", "note": "The added atoms lie on the surface, and break none of its back bonds.", "r²SCAN+rVV10": -0.93, "RPBE": -0.61, "rev-vdW-DF2": -0.94, "HSE06": -0.67}, {"member": "diamond(100)-(2×1), with one H on each dimer atom, at 11.9 per nm²", "note": "Back bonds broken in the cell, besides those of the atoms that were exchanged: 32. Added atoms that lie beneath a neighbour: 0. Atoms other than H, N, O, S and halogens that lie over 1.2 Å from the starting places that they best match: 18 C (up to 3.7 Å; 16 lifted by over 1.5 Å, and at most 3.4). With so many moved, another matching of the atoms could give far fewer broken and new bonds. New bonds among the surface's own atoms: 16 C–C. Of the added I, 6 pairs lie only 3.02 to 3.24 Å apart, against 2.67 in I₂(g). That is beyond our limit for a bond, and they may be partly bonded or only crowded. Its own record lists a doubt.", "r²SCAN+rVV10": 2.0, "RPBE": 2.23, "rev-vdW-DF2": 1.89, "HSE06": 2.53}], "agreement": {"margin": 0.03, "all methods": {"on_each_member's_sign": {"agree": 4, "disagree": 0}, "on_each_pair's_order": {"agree": 5, "disagree": 0, "too_close_to_tell": 1}}, "RPBE against r²SCAN+rVV10": {"on_each_member's_sign": {"agree": 4, "disagree": 0}, "on_each_pair's_order": {"agree": 5, "disagree": 0, "too_close_to_tell": 1}, "mean_difference": 0.3, "mean_absolute_difference_as_percent_of_the_mean_size": 25.1, "mean_absolute_difference_in_changes_between_members_as_percent_of_their_mean_size": 4.3}, "rev-vdW-DF2 against r²SCAN+rVV10": {"on_each_member's_sign": {"agree": 4, "disagree": 0}, "on_each_pair's_order": {"agree": 5, "disagree": 0, "too_close_to_tell": 1}, "mean_difference": -0.0325, "mean_absolute_difference_as_percent_of_the_mean_size": 2.7, "mean_absolute_difference_in_changes_between_members_as_percent_of_their_mean_size": 3.7}, "HSE06 against r²SCAN+rVV10": {"on_each_member's_sign": {"agree": 4, "disagree": 0}, "on_each_pair's_order": {"agree": 5, "disagree": 0, "too_close_to_tell": 1}, "mean_difference": 0.33, "mean_absolute_difference_as_percent_of_the_mean_size": 27.6, "mean_absolute_difference_in_changes_between_members_as_percent_of_their_mean_size": 9.2}}}, {"quantity": "the rise of the vacuum level over the slab's inside, in eV", "methods_and_checks": [{"for": ["Ge(100)-(2×1), with one H on each dimer atom, at 4.7 per nm²", "Si(100)-(2×1), with one H on each dimer atom, at 5.1 per nm²", "Si₀.₅Ge₀.₅(100)-(2×1), with one H on each dimer atom, at 4.9 per nm²"], "about": "r²SCAN+rVV10, on the lowest structures that a search on learned potentials and DFT's relaxations found. A mean or a change counts from the starting surface. RPBE, rev-vdW-DF2 and HSE06 are single points on the r²SCAN+rVV10 structures and lattice, and of those only rev-vdW-DF2 has dispersion. The cell keeps the untreated lattice, so a modified layer can be strained. Energies have no zero-point, thermal or spin–orbit terms, and none is a barrier. Against measurements, r²SCAN+rVV10 overbound atoms on metals by a mean 12% of their bonds (28% for halogens), where RPBE erred by 5%, and its shifts of levels were off by 38%. Both missed our marks. No binding energy was checked on a semiconductor."}, {"for": ["diamond(100)-(2×1), with one H on each dimer atom, at 11.9 per nm²"], "about": "r²SCAN+rVV10, on the lowest structures that a search on learned potentials and DFT's relaxations found. A mean or a change counts from the starting surface. RPBE, rev-vdW-DF2 and HSE06 are single points on the r²SCAN+rVV10 structures and lattice, and of those only rev-vdW-DF2 has dispersion. The cell keeps the untreated lattice, so a modified layer can be strained. Energies have no zero-point, thermal or spin–orbit terms, and none is a barrier. Against measurements, r²SCAN+rVV10 overbound atoms on metals by a mean 12% of their bonds (28% for halogens), where RPBE erred by 5%, and its shifts of levels were off by 38%. Both missed our marks. No binding energy was checked on a semiconductor. A rebuilt layer's shift of levels depends on the structure that its search ended in, which all the methods share. In 76 such layers a second search moved it by a mean 22% (0.24 eV) in r²SCAN+rVV10, and by up to 2 eV, with a change of sign. It moved 78 plain overlayers' shifts by a mean 4%, and seven of those by 0.05 to 0.5 eV."}], "members": [{"member": "Ge(100)-(2×1), with one H on each dimer atom, at 4.7 per nm²", "r²SCAN+rVV10": 0.81, "RPBE": 0.73, "rev-vdW-DF2": 0.72, "HSE06": 0.86}, {"member": "Si(100)-(2×1), with one H on each dimer atom, at 5.1 per nm²", "r²SCAN+rVV10": 0.53, "RPBE": 0.44, "rev-vdW-DF2": 0.46, "HSE06": 0.58}, {"member": "Si₀.₅Ge₀.₅(100)-(2×1), with one H on each dimer atom, at 4.9 per nm²", "r²SCAN+rVV10": 0.75, "RPBE": 0.66, "rev-vdW-DF2": 0.67, "HSE06": 0.79}, {"member": "diamond(100)-(2×1), with one H on each dimer atom, at 11.9 per nm²", "note": "Its own record lists a doubt.", "r²SCAN+rVV10": 1.58, "RPBE": 1.57, "rev-vdW-DF2": 1.52, "HSE06": 1.6}], "agreement": {"margin": 0.03, "all methods": {"on_each_member's_sign": {"agree": 4, "disagree": 0}, "on_each_pair's_order": {"agree": 6, "disagree": 0}}, "RPBE against r²SCAN+rVV10": {"on_each_member's_sign": {"agree": 4, "disagree": 0}, "on_each_pair's_order": {"agree": 6, "disagree": 0}, "mean_difference": -0.0675, "mean_absolute_difference_as_percent_of_the_mean_size": 7.4, "mean_absolute_difference_in_changes_between_members_as_percent_of_their_mean_size": 7.8}, "rev-vdW-DF2 against r²SCAN+rVV10": {"on_each_member's_sign": {"agree": 4, "disagree": 0}, "on_each_pair's_order": {"agree": 6, "disagree": 0}, "mean_difference": -0.075, "mean_absolute_difference_as_percent_of_the_mean_size": 8.2, "mean_absolute_difference_in_changes_between_members_as_percent_of_their_mean_size": 3.1}, "HSE06 against r²SCAN+rVV10": {"on_each_member's_sign": {"agree": 4, "disagree": 0}, "on_each_pair's_order": {"agree": 6, "disagree": 0}, "mean_difference": 0.04, "mean_absolute_difference_as_percent_of_the_mean_size": 4.4, "mean_absolute_difference_in_changes_between_members_as_percent_of_their_mean_size": 3.1}}}]}